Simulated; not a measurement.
{"formula": "GaVMo3S8", "space_group": "R3m", "property": "band gap and magnetic moments under pressure", "method": {"name": "r²SCAN, from cells of slightly less and more volume with the shape and atoms relaxed, at 0 K", "program": "dft", "known_error": "In our tests of r²SCAN on nine mostly stiff crystals without moments, the gap's dE/d ln V was on average 1.0 eV from the measured one and its dE/dP 7 meV per GPa, though a soft crystal's error per GPa can be many times that, and those tests say nothing of a magnet's slopes."}, "notes": ["The remaining notes are on the crystal's structure and ground state.", "r²SCAN can choose the wrong magnetic order, or give one to a crystal that really has none."], "caution": "Some of these results are doubtful; see the notes after them.", "structure": {"cell": {"a": 6.852, "c": 17.199}, "sites": [["Ga", "3a", 0, 0, 0], ["V", "3a", 0, 0, 0.3902], ["Mo", "9b", 0.1999, 0.8001, 0.2001], ["S", "3a", 0, 0, 0.1337], ["S", "3a", 0, 0, 0.6328], ["S", "9b", 0.1731, 0.8269, 0.4506], ["S", "9b", 0.1797, 0.8203, 0.9525]], "relaxed_in": "r²SCAN", "starting_structure": "a calculated one from the Alexandria database"}, "values": {"gap_slope_with_pressure_meV_per_GPa": 3.8, "gap_slope_with_log_volume_eV": -0.35, "least_direct_gap_slope_with_log_volume_eV": -0.35, "log_moment_slope_with_log_volume": 0.76, "hydrostatic_bulk_modulus_GPa": 92.7}, "ground_state": {"method": "r²SCAN", "program": "dft", "energy_above_hull_meV_per_atom": 24, "band_gap_eV": 0.33, "magnetic_order": "ferromagnetic"}, "notes_on_the_results": {"notes": ["With 1% less and more volume (steps of 0.01 in ln V), and the shape and atoms relaxed, in the same magnetic order, the pressure changes by +0.95 and −0.90 GPa, which is a bulk modulus of 92.7 GPa. Each 1% of volume changes a by 0.33% and c by 0.35%.", "The r²SCAN gap changes by +3 meV when squeezed and by −4 meV when stretched, so dE/d ln V is −0.35 eV and dE/dP is 3.8 meV per GPa.", "The gap stays direct, so the least direct gap has nearly the same slope.", "The integral of the spin density's size, which is 0.21 μB per atom, changes by −0.74% when squeezed and by +0.78% when stretched, so d ln m/d ln V is 0.76. The net moment doesn't change.", "A slope of under 1 eV in the volume is within the method's error, so even its sign is unsure.", "The remaining notes are on the crystal's structure and ground state.", "Without a U, the gap in r²SCAN of a compound with moments on an open d shell can be several times too narrow."]}, "run_times": {"this_property": ["r²SCAN relaxation in a fixed cell, 5 runs (13 atoms, 6×6×6 k-mesh, spin-polarised): from 16 s (1 step) to 45 s (5 steps) on 16 vCPUs (AMD EPYC), summing to 2.3 min.", "r²SCAN single point with band energies, 3 runs (13 atoms, 6×6×6 k-mesh, bands at 30 k-points, spin-polarised): 14 to 24 s each on 16 vCPUs (AMD EPYC), summing to 53 s.", "Together these used 51 vCPU-minutes."]}}